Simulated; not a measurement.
{"formula": "Sr5Bi2O2", "space_group": "P4/mmm", "property": "surface energy and band edges", "of": {"face": "(1 0 1)", "termination": "half a plane of Bi, with Sr at 1.00 Å beneath it as cut"}, "method": {"name": "r²SCAN+rVV10 on a slab, with HSE06 for the band edges that are marked so", "program": "dft", "known_error": "In our tests on ten faces, ionisation energies were on average 0.4 eV off in HSE06 and 0.8 in r²SCAN, and up to 1.1 and 1.7 too low (MgO), and seven faces' affinities 0.3 and 0.4 eV off on average, and up to 0.9 and 1.2; the surface energy is untested."}, "notes": ["The band edges are the crystal's own, and leave out the face's states in the gap.", "The cut leaves half of one plane on each side, and a face that ends in a whole plane can have very different values.", "The cut breaks 14.1 Sr–Bi (3.36 to 3.77 Å) and 3.5 Sr–O (2.56 Å) bonds per nm², for the two new faces together.", "The slab is bare and stoichiometric. A learned potential (PET-OMat) chose its cut and starting positions, from which r²SCAN+rVV10 relaxed it, with its middle held. A reconstruction may have been missed.", "The remaining notes are on the crystal's structure and ground state.", "The ground state's two gaps alone don't show whether spin–orbit coupling has inverted the bands.", "Without spin–orbit coupling, the gap in r²SCAN+rVV10 of a compound of Pb, Bi or Po can be far wider than the real one, as it is in PbTe and Bi₂Te₃.", "With spin–orbit coupling a gap in r²SCAN+rVV10 is usually too narrow, unless the bands are inverted, so it needn't be nearer the real one than the gap without."], "caution": "Some of these results are doubtful; see the notes after them.", "values": {"surface_energy_J_per_m2": 0.75, "ionisation_energy_eV": 3.57, "electron_affinity_eV": 2.62, "ionisation_energy_hse06_eV": 3.63, "electron_affinity_hse06_eV": 2.44, "gap_at_face_eV": 0.69, "filled_surface_states_above_valence_top_eV": 0.11, "empty_surface_states_below_conduction_bottom_eV": 0.15, "tensile_surface_stress_averaged_over_directions_N_per_m": 0.7, "outer_atoms_move_out_from_slab_middle_A": {"Bi": -0.29}}, "structure": {"cell": {"a": 5.063, "c": 10.015}, "sites": [["Sr", "1a", 0, 0, 0], ["Sr", "4i", 0, 0.5, 0.2794], ["Bi", "1c", 0.5, 0.5, 0], ["Bi", "1d", 0.5, 0.5, 0.5], ["O", "2g", 0, 0, 0.2404]], "relaxed_in": "r²SCAN+rVV10", "starting_structure": "a calculated one from the Alexandria database", "slab": {"atoms": 90, "thickness_A": 22.6, "surface_cell": {"a": 10.13, "b": 11.22, "gamma": 90.0}}}, "ground_state": {"method": "r²SCAN+rVV10", "program": "dft", "energy_above_hull_meV_per_atom": 61, "magnetic_order": "none"}, "notes_on_the_results": {"notes": ["The values leave out spin–orbit coupling, which takes the crystal's gap from 0.96 to 0.45 eV, and can move both band edges. If it inverts the bands, the real face may have states that cross the gap."]}, "run_times": {"this_property": ["The learned potential PET-OMat, first guess at the structure, which DFT may not use (9 atoms): 9 s on 4 vCPUs (AMD EPYC).", "The learned potential PET-OMat, screening and relaxations of candidate slabs, 4 runs (at most 128 atoms): from 37 s (1 face) to 6.3 min (12 faces) on 16 vCPUs (AMD EPYC), summing to 8.3 min.", "r²SCAN+rVV10 single point, 14 runs: from 11 s (9 atoms, 836 k-points) to 2.0 min (45 atoms, 44 k-points, cell with vacuum) on 16 vCPUs, summing to 10 min.", "r²SCAN+rVV10 single point, 3 runs: from 13 s (9 atoms, 126 k-points) to 28 s (18 atoms, 4×4×4 k-mesh) on 4 vCPUs, summing to 54 s.", "r²SCAN+rVV10 single point, 6 runs: from 14 s (9 atoms, 120 k-points) to 2.8 min (54 atoms, 6 k-points, cell with vacuum) on 4 vCPUs, summing to 6.6 min.", "r²SCAN+rVV10 single point (18 atoms, 72 k-points): 11 s on 16 vCPUs (AMD EPYC).", "r²SCAN+rVV10 relaxation in a fixed cell, 2 runs (54 atoms, 6 k-points, cell with vacuum): 46 s (5 steps) and 66 s (6 steps) on 16 vCPUs (AMD EPYC).", "r²SCAN+rVV10 relaxation in a fixed cell, 4 runs (cell with vacuum): from 37 s (36 atoms, 16 k-points, 4 steps) to 1.9 min (90 atoms, 6 k-points, 7 steps) on 16 vCPUs (AMD EPYC), summing to 5.0 min.", "r²SCAN+rVV10 single point with band energies, 3 runs (cell with vacuum): from 45 s (54 atoms, 16 k-points, bands at 10 k-points) to 2.8 min (90 atoms, 6 k-points, bands at 12 k-points) on 16 vCPUs (AMD EPYC), summing to 6.2 min.", "r²SCAN+rVV10 single point with band energies (9 atoms, 64 k-points, bands at 1 k-point): 9 s on 4 vCPUs (AMD EPYC).", "HSE06 single point (9 atoms, 64 k-points): 14 s on 16 vCPUs (AMD EPYC).", "HSE06 single point, 3 runs (cell with vacuum): from 1.7 min (36 atoms, 9 k-points) to 3.4 min (54 atoms, 4 k-points) on 16 vCPUs (AMD EPYC), summing to 6.9 min.", "Together these used 11 vCPU-hours.", "These runs were for 6 cuts of its faces together."]}}